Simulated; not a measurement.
{"formula": "Sr2CrZrO6", "space_group": "I4/m", "property": "magnetic ordering temperature, exchange couplings and magnons", "method": {"name": "r²SCAN+U (U = 1 eV on Cr) fit to collinear orders' energies, with a classical Monte Carlo", "program": "The DFT code and UppASD 6.0.2", "known_error": "On oxides and fluorides with a U it was mostly too low, and came within a quarter of the measured ordering temperature for 7 of 9 in our first test but only 1 of 11 in a second, where it gave 0.1 to 2 times the measured one, and it was far too high for a ferromagnetic iodide."}, "notes": ["The couplings are from the energies of collinear orders, with the relaxed crystal held. 13 runs were made, in cells of up to 40 atoms. The k-meshes have 36 to 72 points.", "The magnons are from linear spin-wave theory without anisotropy.", "The Curie–Weiss temperature is much rougher than an ordering temperature, and can have the wrong sign where couplings compete.", "A coupling's neighbours are the number of such pairs that an atom of its first site has, on average.", "With the same couplings, quantum spins S would have mean-field and Curie–Weiss temperatures (S + 1)/S times as large as these classical ones.", "With a U the couplings and magnons may still be too strong. Classical spins order too low, which can hide that in the temperature.", "The remaining notes are on the crystal's structure and ground state.", "r²SCAN+U can choose the wrong magnetic order, or give one to a crystal that really has none.", "With a U, an order of the d orbitals can distort a crystal far more than it really does."], "caution": "The crystal's structure or ground state is in some doubt; see the notes after the results.", "structure": {"cell": {"a": 5.556, "c": 8.095}, "sites": [["Sr", "4d", 0, 0.5, 0.25], ["Cr", "2a", 0, 0, 0], ["Zr", "2b", 0, 0, 0.5], ["O", "4e", 0, 0, 0.2442], ["O", "8h", 0.201, 0.2748, 0]], "relaxed_in": "r²SCAN+U (U = 1 eV on Cr)", "starting_structure": "a calculated one from the Materials Project"}, "values": {"neel_temperature_K": 45, "mean_field_temperature_K": 59, "curie_weiss_temperature_K": -63, "model_keeps_the_order": true, "magnon_bandwidth_meV": 16, "fastest_magnon_speed_km_per_s": 9.3, "slowest_magnon_speed_km_per_s": 6.4, "mean_spins_with_what_they_induce_μB": {"Cr": 2.0}, "chief_couplings": [{"pair": "Cr–Cr", "distance_Å": 5.56, "neighbours": 4, "spins": "parallel", "J_meV": 0.07}, {"pair": "Cr–Cr", "distance_Å": 5.64, "neighbours": 8, "spins": "opposed", "J_meV": -1.97}, {"pair": "Cr–Cr", "distance_Å": 7.86, "neighbours": 4, "spins": "parallel", "J_meV": -0.11}, {"pair": "Cr–Cr", "distance_Å": 8.1, "neighbours": 2, "spins": "parallel", "J_meV": -0.16}]}, "ground_state": {"method": "r²SCAN+U", "program": "dft", "energy_above_hull_meV_per_atom": 25, "magnetic_order": "antiferromagnetic"}, "notes_on_the_results": {"notes": ["They are fitted to E = −Σ J e·e over pairs of unit vectors, so a positive J favours parallel spins. There are 4 couplings, out to 8.1 Å, which take in those of longer bonds. The fit misses the energies by 0.04 meV per spin, where those energies span 16 meV per spin.", "All of one atom's couplings add up to: Cr +15.3 meV. In such a sum each counts as positive where it favours this order. In the model, parallel spins lie 16 meV per spin above this order, with the structure held.", "In the model this order is stable against every small turn, so no spiral, canting or other order lies lower.", "The remaining notes are on the crystal's structure and ground state.", "The crystal's relaxation began in space group I4/mmm with 10 atoms in the primitive cell, and didn't keep that symmetry.", "Against the structure on which the magnetic orders were first compared, the lowest one's relaxation strains the crystal by up to 1.6% and shifts atoms by up to 0.21 Å.", "In our tests on oxides of tetravalent or pentavalent Cr, so narrow a gap in r²SCAN with a U was typically a quarter of HSE06's. So it may be several times too narrow, though the only one that we could set against measurement was too wide."]}, "run_times": {"this_property": ["r²SCAN+U single point, 13 runs (spin-polarised): from 17 s (20 atoms, 72 k-points) to 56 s (40 atoms, 48 k-points) on 16 vCPUs (AMD EPYC), summing to 8.2 min.", "UppASD, classical Heisenberg Monte Carlo temperature scan with the model's ground state and spin waves (2 spins and 18 couplings per cell, supercells of some thousands of spins): 20 s on 16 vCPUs (AMD EPYC).", "Together these used 2.3 vCPU-hours."]}}